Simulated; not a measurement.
{"formula": "Tb2S3", "space_group": "Pnma", "property": "point defect", "of": {"defect": "interstitial H"}, "method": {"name": "HSE06 supercell at one k-point, with the atoms held where r²SCAN left them after a search in PBEsol, and corrected for its size", "program": "VASP 6.6.1, with our DFT code for the band gap and the permittivities, and pydefect 0.10.1 for the correction", "known_error": "Hydrogen's levels were 0.09 eV from measured ones on average in eight semiconductors."}, "notes": ["Charges from +1 to −1 were calculated, in a supercell of 60 atoms whose images lie 10.5 Å apart. There, at one mean-value k-point, away from Γ, VASP relaxed twelve defect structures with PBEsol, and then, with r²SCAN, the best at each charge that the defect held. A relaxation stops, often at its first step in the second functional, once it is predicted to gain under 4 meV more in the first or 8 meV in the second, and that gain is counted. One that runs out of steps may have up to 50 meV left. The size correction (after Kumagai and Oba) uses a static permittivity of 16.9 to 18.4 by axis.", "Only its likeliest places were calculated, so a lower one may have been missed. Only the nearest neighbours are listed, so longer bonds may be left out.", "The remaining notes are on the crystal's structure and ground state.", "Tb is calculated as trivalent, with its 4f electrons held in the core, so their moment and levels are left out. Its PAW file is pslibrary's, regenerated with an added f projector that was set by agreement with VASP."], "structure": {"cell": {"a": 10.676, "b": 3.886, "c": 10.503}, "sites": [["Tb", "4c", 0.01, 0.25, 0.1866], ["Tb", "4c", 0.1919, 0.25, 0.504], ["S", "4c", 0.1193, 0.25, 0.9444], ["S", "4c", 0.2724, 0.25, 0.1961], ["S", "4c", 0.454, 0.25, 0.8731]], "relaxed_in": "r²SCAN", "starting_structure": "a calculated one from the Materials Project"}, "values": {"host_band_gap_eV": 1.32, "stable_charges": [1, -1], "transition_levels": [{"charges": "+1/-1", "above_valence_band_eV": 1.18, "below_conduction_band_eV": 0.14}]}, "ground_state": {"method": "r²SCAN", "program": "our DFT code", "energy_above_hull_meV_per_atom": 0, "magnetic_order_without_4f_moments": "none"}, "notes_on_the_results": {"notes": ["VASP then ran HSE06 on two of the defect's structures and on the perfect cell, with the atoms held. Those are the states that were stable in r²SCAN or might become so, and the hybrid hasn't tested any other charge. The valence-band top is the perfect cell's highest level, moved by r²SCAN's step from its k-point to the true top, and the gap of 1.3 eV is HSE06's by our DFT code. The 4f electrons of Tb are held in the core, so any band edge, level or trapping that they would bring is left out.", "As the Fermi level rises through the gap, the defect's charge goes from +1 to −1. (+1/−1) lies 1.18 eV above the valence-band top and 0.14 eV below the conduction-band bottom. It takes more than one electron at once (negative U), and there the charge 0 lies 0.12 eV higher by a hydrogen-like estimate.", "Counting from the valence-band top, the study from r²SCAN's energies, in the same gap, has (+1/−1) at 1.15 eV.", "At a charge of +1, it has 1 S at 1.39 Å. At a charge of −1, it has 3 Tb at 2.14 to 2.18 Å.", "The remaining notes are on the crystal's structure and ground state.", "At its size, the gap in r²SCAN is typically 20 to 40% too narrow, by our tests, and can be under half the real one."]}, "run_times": {"this_property": ["Our DFT code, r²SCAN single point (20 atoms, 24 k-points): 10 s on 4 vCPUs (AMD EPYC).", "Our DFT code, HSE06 single point (20 atoms, 32 k-points): 84 s on 32 vCPUs (AMD EPYC).", "Our DFT code, r²SCAN single point with band energies (20 atoms, 48 k-points, bands at 4 k-points): 20 s on 4 vCPUs (AMD EPYC).", "Our DFT code, r²SCAN DFPT Γ-point phonons, permittivity and Born charges with their ground state (20 atoms, 72 k-points, 432-point k-mesh for the field's response in a reduced basis): 13 min on 16 vCPUs (AMD EPYC).", "pydefect, finite-size charge corrections, 14 runs: 2 to 3 s each on 4 vCPUs, summing to 39 s.", "Its runs, timed or not, include those on the perfect crystal, and the semilocal search for the defect's structures."]}}